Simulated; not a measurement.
{"formula": "AgCu3O2", "space_group": "R-3m", "property": "point defect", "of": {"defect": "interstitial O"}, "method": {"name": "DD-RSH-CAM supercell at one k-point, with the atoms held where r²SCAN left them after a search in PBEsol, and corrected for its size", "program": "VASP 6.6.1, with our DFT code for the band gap and the permittivities, and pydefect 0.10.1 for the correction"}, "notes": ["Charges from +2 to −2 were calculated, in a supercell of 54 atoms whose images lie 9.8 Å apart. There, at one mean-value k-point, away from Γ, VASP relaxed 17 defect structures with PBEsol, and then, with r²SCAN, the best at each charge that the defect held. A relaxation stops, often at its first step in the second functional, once it is predicted to gain under 4 meV more in the first or 8 meV in the second, and that gain is counted. One that runs out of steps may have up to 50 meV left. The size correction (after Kumagai and Oba) uses a static permittivity of 7.6 to 10.5 by axis.", "Only its likeliest places were calculated, so a lower one may have been missed.", "The remaining notes are on the crystal's structure and ground state.", "r²SCAN binds monovalent Cu in oxides too weakly against divalent Cu and the metal, by about 0.1 eV for each Cu atom in our test against measurement. So it makes Cu₂O unstable against CuO and Cu, though the real one is stable.", "r²SCAN puts Cu's and Ag's filled d levels too high, so such a compound's gap is typically 0.8 to 1.5 eV too narrow, and can close."], "caution": "Some of these results are doubtful; see the notes after them.", "structure": {"cell": {"a": 5.671, "c": 9.123}, "sites": [["Ag", "3a", 0, 0, 0], ["Cu", "9e", 0.5, 0, 0], ["O", "6c", 0, 0, 0.2457]], "relaxed_in": "r²SCAN", "starting_structure": "a calculated one from the Open Quantum Materials Database"}, "values": {"stable_charges": null, "transition_levels": null}, "ground_state": {"method": "r²SCAN", "program": "our DFT code", "energy_above_hull_meV_per_atom": 77, "magnetic_order": "none"}, "notes_on_the_results": {"notes": ["VASP then ran DD-RSH-CAM on five of the defect's structures and on the perfect cell, with the atoms held. Those are the states that were stable in r²SCAN or might become so, and the hybrid hasn't tested any other charge. The valence-band top is the perfect cell's highest level, moved by r²SCAN's step from its k-point to the true top, and the gap of 2.3 eV is DD-RSH-CAM's by our DFT code. DD-RSH-CAM's share of exact exchange falls from 100% at short range to 13% at long range, which is the inverse of the crystal's electronic permittivity, and is half way between at 0.4 Å. In our tests DD-RSH-CAM gives Cu₂O its measured gap, but makes those of CuCl, CuBr and CuI 0.5 to 0.8 eV too wide.", "Its levels in DD-RSH-CAM aren't settled, since not every run finished soundly.", "Counting from the valence-band top, the study from r²SCAN's energies, in HSE06's gap of 1.9 eV, has (0/−1) at 1.27 eV. That puts (0/−1) 0.68 eV below HSE06's conduction-band bottom.", "These further numbers aren't settled. By DD-RSH-CAM's own states, at +2, +1, 0 and −2, the charge is +1 throughout the gap.", "The remaining notes are on the crystal's structure and ground state.", "The crystal's relaxation moved far from the starting structure."], "on_the_method": {"known_error": "This sort of defect wasn't checked systematically, but donors' levels deeper than 0.1 eV were 0.4 eV from measured ones on average, and anion vacancies' 0.2 eV."}}, "run_times": {"this_property": ["Our DFT code, r²SCAN DFPT permittivity and Born charges with their ground state (6 atoms, 7×7×7 k-mesh, further k-points of its own for the field's response): 13 s on 16 vCPUs (AMD EPYC).", "Our DFT code, RPA@r²SCAN dielectric matrix at one q-point with its ground state (6 atoms, 9 k-points, 760 empty bands, 150 eV screening cutoff): 21 s on 4 vCPUs (Intel Xeon).", "Our DFT code, DD-RSH-CAM single point (6 atoms, 175 k-points): 40 s on 16 vCPUs (Intel Xeon).", "Our DFT code, DD-RSH-CAM's screened stand-in single point with band energies (6 atoms, 175 k-points, bands at 4 k-points): 37 s on 16 vCPUs (AMD EPYC).", "Our DFT code, r²SCAN single point (6 atoms, 5×5×5 k-mesh): 5 s on 4 vCPUs (Intel Xeon).", "Our DFT code, HSE06 single point with band energies (6 atoms, 175 k-points, bands at 4 k-points): 43 s on 16 vCPUs (AMD EPYC).", "Our DFT code, r²SCAN single point with band energies (6 atoms, 200 k-points, bands at 4 k-points): 5 s on 4 vCPUs (Intel Xeon).", "Our DFT code, r²SCAN DFPT Γ-point phonons, permittivity and Born charges with their ground state (6 atoms, 7×7×7 k-mesh, further k-points of its own for the field's response): 22 s on 16 vCPUs (AMD EPYC).", "pydefect, finite-size charge corrections, 21 runs: 2 to 3 s each on 4 vCPUs, summing to 47 s.", "Its runs, timed or not, include those on the perfect crystal, and the semilocal search for the defect's structures."]}}